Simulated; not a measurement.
{"formula": "Ca4As3", "space_group": "Pbam", "property": "point defect", "of": {"defect": "Ge on As's site", "site": ["As", "4f", 0, 0.5, 0.1218]}, "method": {"name": "HSE06 supercell at one k-point, with the atoms held where r²SCAN+rVV10 left them after a search in PBEsol, and corrected for its size", "program": "VASP 6.6.1, with our DFT code for the band gap and the permittivities, and pydefect 0.10.1 for the correction", "known_error": "Only two deep acceptors' levels were checked, which were 0.06 and 0.13 eV deeper than measured; it binds localised holes less deeply than our study in r²SCAN, by up to 2 eV in the widest gaps."}, "notes": ["Charges from +1 to −1 were calculated, in a supercell of 56 atoms whose images lie 10.3 Å apart. There, at one mean-value k-point, away from Γ, VASP relaxed ten defect structures with PBEsol, and then, with r²SCAN+rVV10, the best at each charge that the defect held. A relaxation stops, often at its first step in the second functional, once it is predicted to gain under 4 meV more in the first or 8 meV in the second, and that gain is counted. One that runs out of steps may have up to 50 meV left. The size correction (after Kumagai and Oba) uses a static permittivity of 18 to 24 by axis. Of three sites it is on the one that is lowest at a charge of −1, by 0.95 and 1.22 eV in PBEsol. Its other charges were started only there, and on another site its levels may differ. Of the five sites that As has, only three were calculated.", "Only the nearest neighbours are listed, so longer bonds may be left out."], "caution": "The crystal's structure or ground state is in some doubt; see the notes after the results.", "structure": {"cell": {"a": 11.48, "b": 12.018, "c": 10.346}, "sites": [["Ca", "4e", 0, 0, 0.1852], ["Ca", "4g", 0.1014, 0.2929, 0], ["Ca", "4g", 0.2261, 0.5766, 0], ["Ca", "4h", 0.1247, 0.1365, 0.5], ["Ca", "8i", 0.0938, 0.7357, 0.2725], ["Ca", "8i", 0.1762, 0.4338, 0.3235], ["As", "4f", 0, 0.5, 0.1218], ["As", "4g", 0.1394, 0.8571, 0], ["As", "4h", 0.0388, 0.5975, 0.5], ["As", "4h", 0.1354, 0.8864, 0.5], ["As", "8i", 0.1631, 0.1763, 0.2335]], "relaxed_in": "r²SCAN+rVV10", "starting_structure": "a measured one from the Crystallography Open Database"}, "values": {"host_band_gap_eV": 1.13, "stable_charges": [0, -1], "further_charges_may_be_stable": true, "transition_levels": [{"charges": "0/-1", "above_valence_band_eV": 0.07, "below_conduction_band_eV": 1.05}]}, "ground_state": {"method": "r²SCAN+rVV10", "program": "our DFT code", "energy_above_hull_meV_per_atom": 0, "magnetic_order": "none"}, "notes_on_the_results": {"notes": ["VASP then ran HSE06 on two of the defect's structures and on the perfect cell, with the atoms held. Those are the states that were stable in r²SCAN or might become so, and the hybrid hasn't tested any other charge. The valence-band top is the perfect cell's highest level, moved by r²SCAN's step from its k-point to the true top, and the gap of 1.1 eV is HSE06's by our DFT code.", "As the Fermi level rises through the gap, the defect's charge goes from 0 to −1. (0/−1) lies 0.07 eV above the valence-band top and 1.05 eV below the conduction-band bottom. No positive state was found to be stable in the gap (but no starting structure put a second hole into the first one's distortion).", "Counting from the valence-band top, the study from r²SCAN+rVV10's energies, in the same gap, has (0/−1) at 0.14 eV. That study's energy at a charge of 0 isn't plain r²SCAN's, whose self-interaction tends to spread a carrier. The trapped hole's energy is taken from its orbital, as calculated in the same structure without that carrier.", "At a charge of −1, it has 1 As at 2.59 Å and 6 Ca at 2.96 to 3.02 Å, where As had 1 As at 2.52 Å and 6 Ca at 3.02 Å. At a charge of 0, with one unpaired electron and 45% of the atoms' spin on one Ge, it has 1 As at 2.54 Å and 6 Ca at 3.02 to 3.06 Å, where As had 1 As at 2.52 Å and 6 Ca at 3.02 Å.", "The remaining notes are on the crystal's structure and ground state.", "An estimate puts this formula's other structure higher. It rests on a stored DFT result in ABINIT's r²SCAN, shifted by a fit to the scale of our DFT code's r²SCAN+rVV10. Only the shift depends on a structure that a learned potential relaxed.", "At its size, the gap in r²SCAN+rVV10 is typically 20 to 40% too narrow, by our tests, and can be under half the real one."]}, "run_times": {"this_property": ["Our DFT code, r²SCAN single point (56 atoms, 8 k-points): 45 s on 4 vCPUs (AMD EPYC).", "Our DFT code, r²SCAN single point (56 atoms, 36 k-points): 40 s on 16 vCPUs (AMD EPYC).", "Our DFT code, r²SCAN single point with band energies, 2 runs (56 atoms, 3×3×3 k-mesh): 30 s (bands at 8 k-points) and 70 s (bands at 42 k-points) on 16 vCPUs (AMD EPYC).", "Our DFT code, r²SCAN single point with band energies (56 atoms, 3×3×3 k-mesh, bands at 4 k-points): 80 s on 4 vCPUs (Intel Xeon 6975P-C).", "Our DFT code, HSE06 single point with band energies (56 atoms, 4 k-points, bands at 1 k-point): 35 min on 32 vCPUs (Intel Xeon).", "Our DFT code, r²SCAN DFPT Γ-point phonons, permittivity and Born charges with their ground state (56 atoms, 3×3×3 k-mesh, further k-points of its own for the field's response): 28 s on one H100 GPU.", "pydefect, finite-size charge corrections, 18 runs: 2 to 4 s each on 4 vCPUs (AMD EPYC), summing to 45 s.", "Its runs, timed or not, include those on the perfect crystal, and the semilocal search for the defect's structures."]}}